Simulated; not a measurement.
{"formula": "Fe3SnV2(PO4)6", "space_group": "P1", "property": "Mössbauer parameters", "of": {"nucleus": "119Sn"}, "method": {"name": "r²SCAN", "program": "dft", "known_error": "In our tests its isomer shifts missed 27 measured ones by 0.12 mm/s on average, and its splittings were typically a quarter off, and too large for tin(II)."}, "notes": ["The parameters are for atoms at rest. Velocities are for the γ ray of 23.87 keV. They are calculated without the U, on the structure and in the magnetic order that r²SCAN+U gave. The splitting has the sign of eQVzz, for the excited level's tabulated quadrupole moment Q of −132 mb (Stone, IAEA, INDC(NDS)-0833, 2021).", "The hyperfine field rests on the calculated magnetic order, leaves out its orbital and dipolar parts, and isn't given as a value. At Sb in Pd₂MnSb it was 15% too large (Phys. Rev. C 13, OSTI 7362589).", "The isomer shift is against CaSnO₃ or SnO₂, from the density at the nucleus by a straight line that is fitted to the measured shifts of 27 sites. How well it ranks similar crystals hasn't been tested.", "Spin–orbit coupling is left out, which can move the gradients at and beside Sn. In our tests it moved some heavy elements' by next to nothing, and Bi's in Bi₂Se₃ by over half.", "The gradients are those of the magnetic state, whose order, uneven filling of the orbitals or slight distortion can give a site a gradient or an asymmetry that the structure's symmetry forbids.", "The remaining notes are on the crystal's structure and ground state.", "r²SCAN+U can choose the wrong magnetic order, or give one to a crystal that really has none.", "With a U, an order of the d orbitals can distort a crystal far more than it really does."], "caution": "The crystal's structure or ground state is in some doubt; see the notes after the results.", "structure": {"cell": {"a": 8.44, "b": 8.45, "c": 8.48, "alpha": 61.06, "beta": 61.1, "gamma": 61.2}, "sites": [["Fe", "1a", 0, 0, 0], ["Fe", "1a", 0.2087, 0.209, 0.2058], ["Fe", "1a", 0.4993, 0.5013, 0.4999], ["Sn", "1a", 0.7101, 0.7123, 0.71], ["V", "1a", 0.3532, 0.3546, 0.3529], ["V", "1a", 0.8579, 0.8598, 0.8568], ["P", "1a", 0.108, 0.808, 0.3967], ["P", "1a", 0.3056, 0.6027, 0.9042], ["P", "1a", 0.3964, 0.1095, 0.805], ["P", "1a", 0.6019, 0.9051, 0.3041], ["P", "1a", 0.8061, 0.3975, 0.107], ["P", "1a", 0.9045, 0.3072, 0.601], ["O", "1a", 0.0337, 0.8512, 0.2453], ["O", "1a", 0.1045, 0.2953, 0.4448], ["O", "1a", 0.1096, 0.7613, 0.9176], ["O", "1a", 0.1765, 0.9625, 0.3582], ["O", "1a", 0.2456, 0.0346, 0.8459], ["O", "1a", 0.2622, 0.6075, 0.4139], ["O", "1a", 0.2928, 0.4446, 0.1015], ["O", "1a", 0.3559, 0.1773, 0.96], ["O", "1a", 0.3555, 0.5362, 0.7446], ["O", "1a", 0.4128, 0.2656, 0.6058], ["O", "1a", 0.4455, 0.1038, 0.2906], ["O", "1a", 0.4598, 0.6721, 0.8708], ["O", "1a", 0.5342, 0.7466, 0.3509], ["O", "1a", 0.5991, 0.9514, 0.7908], ["O", "1a", 0.6045, 0.4132, 0.2615], ["O", "1a", 0.6706, 0.8683, 0.4595], ["O", "1a", 0.7469, 0.3564, 0.5315], ["O", "1a", 0.7618, 0.9181, 0.1089], ["O", "1a", 0.7923, 0.601, 0.9494], ["O", "1a", 0.8491, 0.2471, 0.0314], ["O", "1a", 0.8679, 0.4609, 0.672], ["O", "1a", 0.9176, 0.1102, 0.7588], ["O", "1a", 0.9487, 0.7942, 0.5986], ["O", "1a", 0.9598, 0.357, 0.1772]], "relaxed_in": "r²SCAN+U (U = 2.5 eV on Fe and 1 eV on V)", "starting_structure": "a calculated one from the Alexandria database"}, "values": {"sites": {"Sn": {"isomer_shift_mm_per_s": -0.22, "quadrupole_splitting_mm_per_s": -0.18, "Vzz_1e21_V_per_m2": 2.09, "asymmetry": 0.62, "Vzz_axis": "at 50° to its shortest bond (to O)", "contact_hyperfine_field_T": null}}}, "ground_state": {"method": "r²SCAN+U", "program": "dft", "energy_above_hull_meV_per_atom": 53, "magnetic_order": "ferrimagnetic", "kind_of_order_is_decided_in_this_method": false}, "notes_on_the_results": {"notes": ["At Sn the calculation gives a contact hyperfine field of −1.4 T, counted as positive along the crystal's net spin moment.", "By Löwdin's projections, Sn's valence shell holds 0.75 s and 1.39 p electrons, of which the p orbital along the axis of Vzz holds 0.46 electrons, and the two across it 0.46 each on average. These counts move charge from anions to cations, so they compare only between sites with like neighbours, and to about 0.03 electron. In our tests an imbalance of under 0.2 electron followed the gradient poorly. In a few test crystals an s electron was worth about +3.6 mm/s of shift, and a p electron −0.4.", "The remaining notes are on the crystal's structure and ground state.", "The crystal's structure is within 0.1 Å of space group R3.", "The crystal's relaxation began in space group R3 with 36 atoms in the primitive cell, and didn't keep that symmetry.", "The magnetic order is undecided, since the lowest states are too close to rank with confidence.", "The electrons with a U may settle in several states, and this is the lowest that a search found in this cell.", "The ground state's Fermi level lies about 0.1 eV above a gap of about 0.4 eV, with 1 electron between them for every 36 atoms, and less than 0.1 eV below a gap of about 0.9 eV, with 1 hole between them for every 36 atoms.", "The crystal comes out as a metal with its U, which suits insulators: a U favours moments, and an order of charges or orbitals that would open a gap can be missed."]}, "run_times": {"this_property": ["r²SCAN single point, 3 runs (36 atoms, spin-polarised): from 74 s (3×3×3 k-mesh) to 8.1 min (6×6×6 k-mesh) on 16 vCPUs (AMD EPYC), summing to 16 min.", "r²SCAN single point with electric field gradients, 2 runs (36 atoms, spin-polarised): 3.3 min (5×5×5 k-mesh) and 8.6 min (6×6×6 k-mesh) on 16 vCPUs (AMD EPYC).", "Together these used 7.5 vCPU-hours."]}}